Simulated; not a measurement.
{"step": "TiCpCl3* + H* → TiCpCl2* + HCl*", "covered_by": "H*, 24 in the cell, or 17.1 a nm²", "abbreviations": {"Cp": "cyclopentadienyl, C5H5"}, "face": "Al₃Ti(110)", "about": "Part of a network of reactions for the thermal atomic layer deposition of Al3Ti on itself. The slab was cut from the crystal at rev-vdW-DF2's lattice (a = 3.833, c = 8.610 Å), and is 8.1 Å thick, with its lowest 57% of atoms held and Al outermost. In rev-vdW-DF2 it had the lowest surface energy of 23 endings of 9 low-index faces that aren't polar, each in its smallest cell, at chemical potentials midway between those of the film's equilibria with its two neighbouring solids. In rev-vdW-DF2's tests of this slab with Cl, CO and an adatom, a finer k-mesh than the energies' moved an energy of adsorption by up to 0.03 eV (1.9%), a wider cell (where the site was the same) by 0.007 eV (0.5%), and more held layers by 0.07 eV (4.5%), where the percentages are of those energies' mean size.", "method": "Plane-wave PAW DFT in our DFT code. rev-vdW-DF2 made the structures and vibrations, from starts that learned potentials proposed, and r²SCAN+rVV10, optB88-vdW and RPBE are single points on those structures. optB88-vdW is close kin to rev-vdW-DF2, so their agreement shows little. RPBE has no dispersion, so it binds large fragments too weakly, to the slab and to each other. A star marks what is adsorbed. Energies are electronic, with no zero-point energy unless they say so. PET-MAD ran with D3 dispersion. The slab is Al66Ti18, with its lowest 48 atoms held, in a cell of 1.40 nm² by 27.5 Å, with a dipole correction. Its k-mesh is 2×2 shifted for structures and 3×3 shifted for energies, which are extrapolated from a Gaussian smearing of 0.2 eV. Each energy had a search for lower electronic states. rev-vdW-DF2's also tested for a magnet, and the other methods have spin only where it found one. In a bond or a structure the slab's atoms are marked (s) and the layer's (l), and z is from the slab's highest atom under the layer alone. Atoms count as bonded within 1.22 times the sum of their covalent radii plus 0.1 Å, and hollows of different stacking aren't told apart. Wavenumbers are with the slab held still, so by the reduced mass the stretch of a bond to one of its atoms is too low, by up to about half where that atom is much the lighter. The layer is held still too, so the stretch of a heavy atom's bond to one of its light atoms can be several times too low. The layer's copies are spectators, and whatever the equation names is added to them. Every structure has that same count, which stay whole on the slab but are arranged anew, and its energy is taken against the layer alone, as its own search arranged it, which needn't be the lowest way. What is added can squeeze the spectators into the rest of a small cell, which can cost more than on a wide face at this coverage. Only a metal atom that is added, bare or in a complex, may bond to spectators, and not if one of its ligands is their like. Any other bond to one counts as another species, and so as another step. Whether such a layer would form, or last at a process's temperature, isn't tested here. Each reactant and product is at its lowest found, in a cell of its own with the whole layer. But TiCpCl3* was sought by landing the free molecule, so a lower form may lie behind a barrier. A path may pass through such a form, and the values still count from the given one.", "the_layer_alone_in_rev-vdW-DF2": {"copies_by_their_bonds": {"H to 2 Al": 11, "H to 1 Al and 1 Ti": 8, "H to 2 Al and 1 Ti": 5}}, "search": "The learned potential PET-MAD began 36 scans and 80 guesses with the bonds half made, tried tops in 32 further arrangements of the spectators, and refined the lowest. DFT tried 2 of its lowest paths, and a lower one may exist. Moves between sites, of the spectators too, are taken to be faster than the step.", "known_errors": ["Against 15 barriers of small molecules on Ru, Rh, Ir and NiAl, derived from measurements (three are those of functionals that match molecular beams, one of them RPBE), the mean absolute error was 0.41 eV (46% of the mean size) in rev-vdW-DF2, 0.50 (55%) in r²SCAN+rVV10, 0.35 (39%) in optB88-vdW and 0.16 (18%) in RPBE. On average rev-vdW-DF2 put the 7 from the gas 0.56 eV (77%) too low, the 5 splittings on the surface 0.29 eV (31%) too low and the 3 recombinations 0.28 eV (22%) too high. In rev-vdW-DF2, 29 differences between them of over 0.2 eV (0.87 on average) were 58% off, and 86% had the right sign. So rev-vdW-DF2 missed our pass mark (0.2 eV and 25%, with differences under 50% off and 85% right in sign). RPBE met it. Trends between faces are barely tested. No measured case had a halogen, a precursor or a large ligand, or was on Mo or a silicide.", "In all 26 whole reactions that were checked against tabulated enthalpies (of metal halides, carbonyls and RuO₄), all four methods put the way from the gaseous precursor to the film too far uphill, by a mean 1.6 to 1.9 eV a molecule (47% to 57% of the mean size). Their spread doesn't show this error, and how it's shared among the steps is unknown.", "That check is of clean faces. Among spectators only two values were checked, water's binding among O on Ru and CO's barrier to burning among O on Rh (with 0.44 of a layer, against the measured 0.5), and the mean absolute error was 0.18 eV (20% of the mean size) in rev-vdW-DF2, 0.33 (37%) in r²SCAN+rVV10, 0.18 (21%) in optB88-vdW and 0.27 (30%) in RPBE. These are too few for a pass.", "A lower arrangement may exist. A fragment that is no step's reactant has seldom had such a start.", "Of 161 random states and tops on covered faces, a search twice as long from another seed found one lower by over 0.1 eV for 29 (18%), by 1.12 eV at most, and only a higher one for 25. It found one for 1 of the 2 that had none.", "In 14 random cases with no spin in the narrower cells, VASP's r²SCAN+rVV10 gave the saddles' heights over their two ends within 0.008 eV of this program's on average (1.0% of their mean size), and 0.04 eV at worst."], "outcome": "The top is a saddle that was converged on DFT's forces, with a negative curvature along its mode. DFT relaxations from its two sides gave the structures before and after it. Those could stop at 0.05 eV/Å, so either may be a shelf and no true minimum.", "top_above_the_reactants_eV": {"covered": {"rev-vdW-DF2": 2.31, "r²SCAN+rVV10": 2.71, "optB88-vdW": 2.28, "RPBE": 2.18, "range": "0.53 eV, 22% of their mean size (0.43 eV without RPBE)"}}, "rates": {"about": "By transition-state theory, at kT/h over the highest in free energy of the top and the two sides, with no tunnelling, diffusion or count of equivalent paths. Where two fragments meet, a constant is per site, and is to be multiplied by both coverages. The adsorbate's atoms vibrate harmonically on a rigid slab, with imaginary modes and those under 50 cm⁻¹ raised to that, which understates the entropy of what is loosely bound. They leave out the layer's own vibrations and the entropy of its arrangements. The products apart have no energy here, so no rise to them is counted.", "°C": [200, 300, 400], "forward": {"rev-vdW-DF2_zero_point_change_to_the_top_eV": 0.0, "rev-vdW-DF2_prefactor_over_the_top_at_300_°C_per_s": "2.4e+13", "log10_rate_constant_per_s": {"rev-vdW-DF2": [-11.2, -6.9, -3.8], "r²SCAN+rVV10": [-15.5, -10.4, -6.8], "optB88-vdW": [-11.0, -6.7, -3.6], "RPBE": [-9.9, -5.8, -2.9], "range": [5.6, 4.6, 3.9], "range_without_RPBE": [4.5, 3.7, 3.2]}}}, "in_rev-vdW-DF2": {"apart": {"TiCpCl3*": "Cl to 1 Al (×3); Ti to a spectator's H", "H*": "H to 2 Al"}, "along_the_path": {"before": {"eV_against_the_top_on_the_structures_mesh": -1.96, "parting_Ti1–Cl13_Å": 2.35, "forming_Cl13–H15_Å": 2.8, "bonded": "Cl to 1 Al (×2); H to 1 Al and 1 Ti"}, "top": {"eV_against_the_top_on_the_structures_mesh": 0.0, "parting_Ti1–Cl13_Å": 3.01, "forming_Cl13–H15_Å": 1.35, "bonded": "Ti to 1 Al; Cl to 1 Al"}, "after": {"eV_against_the_top_on_the_structures_mesh": -1.33, "parting_Ti1–Cl13_Å": 5.07, "forming_Cl13–H15_Å": 1.36, "bonded": "Ti to 2 Al; Cl to 1 Al; Ti to a spectator's H"}}, "at_the_top": {"bonds_to_the_slab_Å": {"Ti1–Al(s)": [3.2], "Cl14–Al(s)": [2.32]}, "own_bonds_Å": {"Ti1–C2": 2.41, "Ti1–C4": 2.41, "C2–C4": 1.42, "Ti1–C6": 2.35, "C4–C6": 1.42, "Ti1–C8": 2.3, "C6–C8": 1.42, "Ti1–C10": 2.34, "C2–C10": 1.42, "C8–C10": 1.42, "Ti1–Cl12": 2.25, "Ti1–Cl14": 2.42, "Cl13–H15": 1.35}, "bader_charge_e": "not given, as its basins were doubtful", "work_function_eV": {"the_layer_alone": 4.11, "with_it": 4.28}, "moment_of_the_cell_μB": 0.84, "wavenumbers_cm-1": "63i 33 43 46 66 68 91 107 119 123 149 170 224 248 268 307 341 407 458 536 589 591 779 793 815 828 830 877 913 1008 1011 1055 1059 1127 1249 1358 1363 1422 1431 2049 3131 3138 3149 3157 3164", "to_the_nearest_spectators_Å": ["H15–H(l) 1.43", "H7–H(l) 2.20", "H5–H(l) 2.34"], "structure_Å": "Ti1 0.00 0.00 2.99; C2 2.07 -0.89 3.84; H3 3.01 -0.35 3.70; C4 1.53 -1.86 2.96; H5 2.00 -2.19 2.04; C6 0.28 -2.28 3.48; H7 -0.38 -3.02 3.04; C8 0.04 -1.55 4.69; H9 -0.84 -1.63 5.31; C10 1.15 -0.69 4.90; H11 1.26 0.02 5.72; Cl12 -1.28 1.58 3.95; Cl13 -2.70 -1.33 2.86; Cl14 1.64 1.64 2.29; H15 -2.66 -1.52 1.52; Al(s) -1.06 0.21 -0.03; Al(s) 1.43 0.84 0.13; H(l) -2.45 -1.10 0.17; H(l) 0.09 -3.55 0.96; H(l) 3.55 -2.23 0.28"}}, "notes": ["The clean face's top is no saddle.", "The two faces' tops are bound in unlike ways, so their difference includes a change of path."], "doubts": ["Some of these results are doubtful; see the notes after them."], "notes_on_the_results": {"doubts": ["TiCpCl3* on the clean face has a moment in r²SCAN+rVV10 that differs from rev-vdW-DF2's by over 2 μB, so that energy may include the slab's own magnetism.", "The clean face's top has a moment in r²SCAN+rVV10 that differs from rev-vdW-DF2's by over 2 μB, so that energy may include the slab's own magnetism."]}, "run_times": ["a search for a fragment's layers with the learned potential PET-MAD (117 atoms): 3,284 s on 16 vCPUs (AMD EPYC).", "anneals by molecular dynamics, and relaxations with a learned potential, and not DFT (108 atoms): 107 s on one shared H100.", "relaxations with a learned potential, and not DFT (108 atoms): 2 s on one shared H100.", "rev-vdW-DF2 relaxation of a slab in our DFT code, 5 runs (108 atoms): 65 to 127 s each on 16 vCPUs (AMD EPYC, Intel Xeon).", "rev-vdW-DF2 single point on a slab in our DFT code, with a search for lower electronic states, 3 runs (108 atoms): 59 to 300 s each on 16 vCPUs (AMD EPYC, Intel Xeon).", "a search for a fragment's poses with the learned potential PET-MAD (98 atoms): 446 s on 16 vCPUs (AMD EPYC).", "a search for a step's saddles with the learned potential PET-MAD, 2 runs (99 to 123 atoms): 3,274 to 5,642 s each on 16 vCPUs (AMD EPYC, Intel Xeon).", "a search for a fragment's poses among spectators with the learned potential PET-MAD (122 atoms): 615 s on 16 vCPUs (Intel Xeon).", "rev-vdW-DF2 search for a saddle and its ends in our DFT code, with the learned potential PET-MAD choosing the steps (123 atoms): 2,516 s on 16 vCPUs (Intel Xeon).", "r²SCAN+rVV10 single point on a slab in our DFT code, with a search for lower electronic states (108 atoms): 124 s on 16 vCPUs (AMD EPYC).", "optB88-vdW single point on a slab in our DFT code, with a search for lower electronic states (108 atoms): 44 s on 16 vCPUs (AMD EPYC).", "RPBE single point on a slab in our DFT code, with a search for lower electronic states (108 atoms): 29 s on 16 vCPUs (AMD EPYC).", "rev-vdW-DF2 single point on a slab in our DFT code, with a search for lower electronic states (123 atoms): 176 s on 32 vCPUs (Intel Xeon).", "r²SCAN+rVV10 single point on a slab in our DFT code, with a search for lower electronic states (123 atoms): 462 s on 32 vCPUs (Intel Xeon).", "optB88-vdW single point on a slab in our DFT code, with a search for lower electronic states (123 atoms): 171 s on 32 vCPUs (Intel Xeon).", "RPBE single point on a slab in our DFT code, with a search for lower electronic states (123 atoms): 137 s on 32 vCPUs (Intel Xeon).", "rev-vdW-DF2 force constants of an adsorbate by finite differences in our DFT code, 3 runs (123 atoms): 1,028 to 2,824 s each on 16 vCPUs (Intel Xeon)."]}